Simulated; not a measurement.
{"formula": "Cs3ScPu2Te6", "space_group": "C2/m", "property": "refractive index and optical absorption", "method": {"name": "r²SCAN+rVV10 by independent particles, moved to HSE06's gap, without excitons, local fields, phonons or spin–orbit coupling", "program": "dft", "known_error": "We have no test on magnets, and in our tests on 54 other crystals with direct gaps over 1.2 eV, it missed the refractive index measured below the gap by 3% on average."}, "notes": ["Spin–orbit coupling, which is left out, splits a partly filled f shell, and may change the gap and this spectrum markedly.", "The onsets share the error of HSE06's gap. We have no test on such magnets, and in our tests on four magnetic dioxides of actinides HSE06 missed the measured gap by 0.3 eV on average.", "The remaining notes are on the crystal's structure and ground state.", "A partly filled 5f shell has several states in r²SCAN, and a calculation can end in one that is up to 0.1 eV per atom above the lowest, with another gap and another ranking of the magnetic orders.", "With moments on an open 5f shell, the gap in r²SCAN+rVV10 was typically one to two thirds of HSE06's in our tests, both without spin–orbit coupling, which may narrow them.", "r²SCAN+rVV10 can choose the wrong magnetic order, or give one to a crystal that really has none."], "caution": "Some of these results are doubtful; see the notes after them.", "values": {"refractive_index_at_long_wavelengths": 2.44, "electronic_permittivity": 5.93, "refractive_index_at_589_nm": 2.73, "refractive_index_at_589_nm_by_polarisation": {"nearly perpendicular to the ab plane": 2.47, "along b": 2.81, "at 4° from a": 2.88}, "birefringence_at_long_wavelengths": 0.192, "birefringence_at_589_nm": 0.41, "abbe_number": null, "onset_of_direct_absorption_at_1_per_μm_eV": 2.07, "onset_above_band_gap_eV": 0.28, "onset_of_direct_absorption_at_10_per_μm_eV": 2.83, "direct_absorption_at_589_nm_per_μm": 1.1, "efficiency_of_an_ideal_solar_cell_0.5_μm_thick_by_direct_absorption_percent": 16.6}, "structure": {"cell": {"a": 7.799, "b": 13.68, "c": 9.18, "beta": 106.79}, "sites": [["Cs", "2a", 0, 0, 0], ["Cs", "4g", 0, 0.3273, 0], ["Sc", "2d", 0, 0.5, 0.5], ["Pu", "4h", 0, 0.1659, 0.5], ["Te", "4i", 0.2461, 0, 0.691], ["Te", "8j", 0.2206, 0.3417, 0.6876]], "relaxed_in": "r²SCAN+rVV10", "starting_structure": "a calculated one from the Alexandria database"}, "ground_state": {"method": "r²SCAN+rVV10", "program": "dft", "energy_above_hull_meV_per_atom": 8, "magnetic_order": "antiferromagnetic"}, "notes_on_the_results": {"notes": ["Every transition is moved up by 1.13 eV, which makes the least direct gap 1.80 eV, as in HSE06. That is also its band gap, to within 0.02 eV.", "The transition across r²SCAN+rVV10's least direct gap is forbidden or nearly so: its Kane energy 2|p|²/m is under 0.01 eV. The first transition at that point whose mean Kane energy is 1 eV or more lies 1.36 eV higher.", "Some polarisation reaches 1 per μm at 2.03 eV, and at 2.67 eV all of them do, a spread of 0.63 eV. The first polarisation lies at 4° from a and the last nearly perpendicular to the ab plane, 89° apart. In between, the strongest absorption falls back to 0.78 per μm, at 2.28 eV.", "Up to 9 eV, the mean ε₂, smoothed by 0.1 eV, has peaks of 4.8 at 3.1 eV, 6.1 at 3.8 eV, 6.1 at 4.8 eV and 7.4 at 7.5 eV.", "Light of 589 nm lies above the direct gap, so the index there is the real part of a complex one, which we haven't tested and which can change fast with the wavelength. The mean index rises by 0.2720 from 656 to 486 nm, for an Abbe number of 6.4, which doesn't count, since the crystal absorbs at or near those wavelengths.", "Sunlight (AM1.5G) offers 19.8 mA/cm² above the band gap of 1.79 eV, of which a film 500 nm thick on a mirror, with no reflection at its front, absorbs 12.2. With only the radiative loss of a perfect absorber with that gap, a film's efficiency would be 16.6%. That is as uncertain as the absorption near the edge.", "The shift exceeds the gap that it corrects, so the strength of the absorption near the edge is uncertain. Where that absorption is strong, the index is uncertain too, even at long wavelengths. In a magnet one shift for all transitions is crude, and those within an ion's own shell, which colour many such crystals, are missing. With Pu, spin–orbit coupling could lower the edge by anything from almost nothing to about 1.2 eV, and no value from this spectrum is corrected for that. If p, d or f levels of Pu and Te form a band edge, spin–orbit coupling mixes them, which can brighten a weak or forbidden transition, though not one that parity forbids, and can shrink the spread between polarisations. r²SCAN+rVV10 misplaces the f levels of Pu, so the transitions from or to them are unreliable.", "The remaining notes are on the crystal's structure and ground state.", "The ground state's moments on plutonium are the spins alone, without the orbital moments that spin–orbit coupling brings. The real moments on plutonium, and their order, may be quite different, or they may vanish.", "The ground state's band edges weren't searched for again with spin–orbit coupling, so its gap with that may be too wide."]}, "run_times": {"this_property": ["HSE06 single point with band energies, 2 runs (24 atoms, 6 k-points, bands at 7 k-points, spin-polarised): 20 min to 3.4 h each on 32 vCPUs (Intel Xeon).", "PBEsol+U single point, 2 runs (24 atoms, 4 k-points, spin-polarised): 59 s to 2.2 min each on 4 vCPUs (Intel Xeon).", "PBEsol+U search for the lowest filling of the orbitals (24 atoms, 4 k-points, spin-polarised, light settings): 22 min on 4 vCPUs (Intel Xeon).", "r²SCAN+rVV10 single point with independent-particle optics, 2 runs (24 atoms, 48 k-points, spin-polarised): 4.4 min (1 k-point for the optics, 100 empty bands) and 1.9 h (214 empty bands, k·p interpolation between the k-points) on 16 vCPUs (Intel Xeon).", "Together these used 153 vCPU-hours."]}}